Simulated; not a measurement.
{"material": "RbCu4S3", "space_group": "P4/mmm (123)", "method": "Plane-wave PAW DFT in our DFT code, on a perfect, fully ordered crystal, which may really be disordered, or stable only at another pressure or temperature. The main method, r²SCAN, relaxed it at 0 K within its space group, and searched its primitive cell for a lower electronic or magnetic state. Its Fermi surface is in r²SCAN, PBEsol, LAK (the meta-GGA of Lebeda, Aschebrock and Kümmel), HSE06 and r²SCAN with spin–orbit coupling, all from that structure and any moments, with no further search. Spin–orbit coupling is left out unless it's named. The interpolated bands were cut into sheets at a row of energies, for a thermal mean at 295 K, and Chambers's formula was summed over the electrons' semiclassical orbits on them, without magnetic breakdown. Except in any section on phonons, the scattering isn't calculated. Every state is assumed to have either the same mean free path λ or the same relaxation time, whose size then cancels from the weak-field Hall coefficient.", "definitions": "The Hall tensor R is that of E = (R B) × J, and is negative for electrons. Its mean is a third of its trace. The Hall density is 1/|eR|, from that mean, and counts the carriers only for a single round pocket. ρλ is the resistivity times an equal path, and its mean is that of the mean conductivity. The Hall mobility is the size of the mean R over the mean resistivity, so in an anisotropic metal it mixes directions. It's left out where the anisotropy is extreme, or puts it above the mobility for every choice of axes. The ballistic conductance is per area of the named plane. x lies along a, y in the plane of a and b, and z at right angles to both.", "tests": "Our tests, as shares of a Hall tensor's largest component (or of 0.5e-10 m³/C, if that is more), for assumed scattering: in the main method, finer meshes and sheets moved about 4,000 metals' tensors at 0 K by a median 0.3%, about one in 100 by over 10%, and the worst by 56%. Our own sum over the triangles stands in for the orbits where the usual sheets failed, where ρλ differs over tenfold between directions, or where the tensors at 0 and 295 K lie very far apart. In PBEsol, VASP with BoltzTraP2 repeated 131 cells of up to 8 atoms within a median 2.5% for equal paths and 5% for equal times, though a tenth were over about 20% off, and the worst 73%. The finer settings moved the mean transverse magnetoresistance at 100 T nm by a median 0.3% of itself and up to 20%, where it's over 0.001%. HSE06's k-mesh is twice as coarse as the others', and neither it nor the phonons' meshes were tested.", "lab_check": "Our Hall coefficients missed their lab check, which was fixed beforehand for equal paths. In 15 nonmagnetic compounds at room temperature, two of them silicides and none an aluminide, the main method's differed from the measured ones by a median 59%, with one sign wrong, and 5 of 14 elements' signs were wrong too. For equal times the compounds' differed by 57%, with no sign wrong. With the phonons' own scattering they differed by 39%, with no sign wrong, in the 14 that gave a value. Most of the measurements are of films or were read off figures, and three doubtful ones were left out. Other studies of three of our worst misses, which we looked for only afterwards, differ from those used by up to tenfold and lie nearer to ours, so these figures may overstate our errors up to twofold.", "series": ["Crystals in P4/mmm with 4 Cu, 1+2 S and 1 X in the primitive cell: Hall coefficients"], "doubts": ["Some of these results are doubtful; see the notes after them."], "with_the_phonons'_scattering": "Its phonons weren't calculated, so its stability is unchecked too.", "Hall_coefficient_at_295_K_for_assumed_scattering_1e-10_m3_C": {"r²SCAN": {"equal_mean_free_paths": {"field along a": 11.1, "field along c": 7.22, "mean": 9.77}, "equal_relaxation_times": {"field along a": 7.66, "field along c": 3.88, "mean": 6.4}}, "PBEsol": {"equal_mean_free_paths": {"field along a": 11.8, "field along c": 6.99, "mean": 10.2}, "equal_relaxation_times": {"field along a": 8.18, "field along c": 3.04, "mean": 6.47}}, "LAK": {"equal_mean_free_paths": {"field along a": 10.8, "field along c": 7.33, "mean": 9.66}, "equal_relaxation_times": {"field along a": 7.76, "field along c": 4.52, "mean": 6.68}}, "HSE06": {"equal_mean_free_paths": {"field along a": 10.6, "field along c": 7.48, "mean": 9.54}, "equal_relaxation_times": {"field along a": 7.28, "field along c": 4.83, "mean": 6.46}}, "r²SCAN with spin–orbit coupling": {"equal_mean_free_paths": {"field along a": 11.4, "field along c": 7.29, "mean": 10.0}, "equal_relaxation_times": {"field along a": 7.96, "field along c": 4.35, "mean": 6.75}}}, "its_mean_for_equal_paths": {"sign": "All 5 methods with a value have it positive, though they share that assumption.", "range_across_methods_1e-10_m3_C": 0.66, "as_percent_of_their_mean_size": 6.7}, "from_that_mean": {"r²SCAN": {"sign": "as of holes", "Hall_density_1e22_per_cm3": 0.639, "Hall_density_per_atom": 0.115, "Hall_mobility_for_each_nm_of_path_cm2_V_s": 3.26}, "PBEsol": {"sign": "as of holes", "Hall_density_1e22_per_cm3": 0.612, "Hall_density_per_atom": 0.11, "Hall_mobility_for_each_nm_of_path_cm2_V_s": 3.4}, "LAK": {"sign": "as of holes", "Hall_density_1e22_per_cm3": 0.646, "Hall_density_per_atom": 0.116, "Hall_mobility_for_each_nm_of_path_cm2_V_s": 3.22}, "HSE06": {"sign": "as of holes", "Hall_density_1e22_per_cm3": 0.654, "Hall_density_per_atom": 0.117, "Hall_mobility_for_each_nm_of_path_cm2_V_s": 3.16}, "r²SCAN with spin–orbit coupling": {"sign": "as of holes", "Hall_density_1e22_per_cm3": 0.624, "Hall_density_per_atom": 0.112, "Hall_mobility_for_each_nm_of_path_cm2_V_s": 3.32}}, "by_band_in_r²SCAN_for_equal_paths": {"about": "The bands near the Fermi level, upwards in energy, but for those with next to no part. Two that a screw axis sticks together on a face of the zone count as one.", "bands": [{"percent_of_the_conductivity": 18.5, "part_of_the_mean_Hall_coefficient_1e-10_m3_C": 6.29}, {"percent_of_the_conductivity": 33.1, "part_of_the_mean_Hall_coefficient_1e-10_m3_C": 2.11}, {"percent_of_the_conductivity": 48.3, "part_of_the_mean_Hall_coefficient_1e-10_m3_C": 1.38}]}, "magnetoresistance": {"about": "The rise of the resistivity in a field, in % and to no finer than 0.001, for equal paths. It depends only on the field times the path. A mean is over fields and currents along x, y and z. These values have no lab check.", "transverse_mean": {"r²SCAN": {"100 T nm": 0.69, "1000 T nm": 25.0}, "PBEsol": {"100 T nm": 0.77, "1000 T nm": 29.0}, "LAK": {"100 T nm": 0.65, "1000 T nm": 23.0}, "HSE06": {"100 T nm": 0.58, "1000 T nm": 20.0}, "r²SCAN with spin–orbit coupling": {"100 T nm": 0.6, "1000 T nm": 24.0}}, "longitudinal_mean": {"r²SCAN": {"100 T nm": 0.15, "1000 T nm": 2.4}, "PBEsol": {"100 T nm": 0.2, "1000 T nm": 3.2}, "LAK": {"100 T nm": 0.14, "1000 T nm": 2.1}, "HSE06": {"100 T nm": 0.12, "1000 T nm": 1.6}, "r²SCAN with spin–orbit coupling": {"100 T nm": 0.1, "1000 T nm": 1.8}}, "in_r²SCAN_at_100_T_nm": {"field along x": {"current along x": 0.048, "current along y": 0.14, "current along z": 1.1}, "field along y": {"current along x": 0.14, "current along y": 0.048, "current along z": 1.1}, "field along z": {"current along x": 0.84, "current along y": 0.84, "current along z": 0.35}}}, "Fermi_surface": {"r²SCAN": {"rho_lambda_1e-16_ohm_m2": {"along a": 21.8, "along c": 115.0, "mean": 29.9}, "mean_speed_1e5_m_s": 2.76, "ballistic_conductance_1e15_S_m2": {"(001)": 0.0902, "(100)": 0.306, "(110)": 0.288, "(101)": 0.292, "(111)": 0.282}}, "PBEsol": {"rho_lambda_1e-16_ohm_m2": {"along a": 21.8, "along c": 121.0, "mean": 30.0}, "mean_speed_1e5_m_s": 2.8, "ballistic_conductance_1e15_S_m2": {"(001)": 0.0898, "(100)": 0.307, "(110)": 0.288, "(101)": 0.292, "(111)": 0.281}}, "LAK": {"rho_lambda_1e-16_ohm_m2": {"along a": 22.0, "along c": 113.0, "mean": 30.0}, "mean_speed_1e5_m_s": 2.64, "ballistic_conductance_1e15_S_m2": {"(001)": 0.0905, "(100)": 0.304, "(110)": 0.286, "(101)": 0.291, "(111)": 0.28}}, "HSE06": {"rho_lambda_1e-16_ohm_m2": {"along a": 22.0, "along c": 115.0, "mean": 30.2}, "mean_speed_1e5_m_s": 3.7, "ballistic_conductance_1e15_S_m2": {"(001)": 0.086, "(100)": 0.3, "(110)": 0.288, "(101)": 0.288, "(111)": 0.282}}, "r²SCAN with spin–orbit coupling": {"rho_lambda_1e-16_ohm_m2": {"along a": 22.0, "along c": 120.0, "mean": 30.2}, "mean_speed_1e5_m_s": 2.69, "ballistic_conductance_1e15_S_m2": {"(001)": 0.0868, "(100)": 0.306, "(110)": 0.284, "(101)": 0.292, "(111)": 0.278}}}, "at_0_K": {"Hall_coefficient_1e-10_m3_C": {"r²SCAN": {"equal_mean_free_paths": {"field along a": 11.4, "field along c": 7.18, "mean": 9.97}, "equal_relaxation_times": {"field along a": 7.67, "field along c": 3.43, "mean": 6.26}}}, "largest_change_of_a_component_with_finer_meshes_and_sheets_in_r²SCAN": {"equal_mean_free_paths": {"1e-10_m3_C": 0.046, "percent_of_the_largest_component": 0.4}, "equal_relaxation_times": {"1e-10_m3_C": 0.042, "percent_of_the_largest_component": 0.5}}}, "copper_calculated_likewise": {"Hall_coefficient_at_295_K_1e-10_m3_C": {"with_the_phonons'_scattering": {"r²SCAN": -0.399, "PBEsol": -0.389, "RPBE": -0.477}, "equal_mean_free_paths": {"r²SCAN": -0.357, "PBEsol": -0.358, "LAK": -0.35, "HSE06": -0.375}, "equal_relaxation_times": {"r²SCAN": -0.452, "PBEsol": -0.453, "LAK": -0.444, "HSE06": -0.472}}, "transverse_magnetoresistance_at_100_T_nm_percent": {"r²SCAN": 0.027, "PBEsol": 0.027, "LAK": 0.027, "HSE06": 0.028}}, "structure_in_r²SCAN": {"conventional_cell": {"lengths_A": [3.8924, 3.8924, 9.4793], "angles_deg": [90.0, 90.0, 90.0]}, "primitive_vectors_A": [[3.8924, 0.0, 0.0], [0.0, 3.8924, 0.0], [0.0, 0.0, 9.4793]], "fractional_sites": [["Rb", 0.0, 0.0, 0.0], ["Cu", 0.0, 0.5, 0.3457], ["Cu", 0.5, 0.0, 0.3457], ["Cu", 0.0, 0.5, 0.6543], ["Cu", 0.5, 0.0, 0.6543], ["S", 0.0, 0.0, 0.5], ["S", 0.5, 0.5, 0.2173], ["S", 0.5, 0.5, 0.7827]]}, "notes_on_the_results": {"doubts": ["In HSE06 the program warned of a possible lower state, with a gap or unpaired spins, though true metals can get that warning too. None was searched for.", "In r²SCAN its ρλ differs 5.3-fold between directions, so a polycrystal's Hall coefficient can lie far from this mean."]}, "run_times": ["r²SCAN relaxation of the crystal, with a search for lower electronic states, in our DFT code (8 atoms): 79 s on 32 vCPUs (Intel Xeon).", "r²SCAN Fermi sheets at 295 K, with their orbits in a magnetic field, in our DFT code (8 atoms): 158 s on 16 vCPUs (Intel Xeon).", "r²SCAN Fermi sheets at 0 K, with their orbits in a magnetic field, in our DFT code, 2 runs (8 atoms): 23 to 36 s each on 16 vCPUs (AMD EPYC, Intel Xeon).", "PBEsol Fermi sheets at 295 K, with their orbits in a magnetic field, in our DFT code (8 atoms): 50 s on 16 vCPUs (Intel Xeon).", "LAK Fermi sheets at 295 K, with their orbits in a magnetic field, in our DFT code (8 atoms): 30 s on 16 vCPUs (AMD EPYC).", "HSE06 Fermi sheets at 295 K, with their orbits in a magnetic field, in our DFT code (8 atoms): 69 s on 16 vCPUs (Intel Xeon).", "r²SCAN with spin–orbit coupling Fermi sheets at 295 K, with their orbits in a magnetic field, in our DFT code (8 atoms): 156 s on 16 vCPUs (Intel Xeon)."]}